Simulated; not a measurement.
{"series": "Reductive elimination of H–X from CoHX, in the gas", "what_changes": "the ligand X", "about": "These values are gathered from the members' own records, and the series may have further members that aren't given here. A pair of members is compared in the methods that have both. The methods disagree on it if two put it in opposite orders, each by more than any stated margin, and it's otherwise too close to tell if one is within that margin. Signs are counted likewise. A percentage is null where the mean size is within the margin. Agreement between methods doesn't show that they're right.", "quantities": [{"quantity": "the reaction's enthalpy at 298 K, in kJ/mol", "methods_and_checks": ["Single points, in Gaussian bases, on PBE0-D3(BJ) structures, with shared vibrational and spin–orbit terms. CCSD(T) is in a triple-zeta basis, with MP2's correction to quadruple zeta. A member may never have been made. The check that follows covers only the members that are marked as within it. On 16 measured enthalpies of reductive elimination (of H2, CH4, SiH4 or a halogen, mostly from groups 13 and 14), ωB97M-V is off by a mean of 11 kJ/mol (3.7%), and passes the marks that were set beforehand."], "members": [{"member": "CoHF (X = F)", "note": "CCSD(T) is unsure for the saddle, whose T1 diagnostic is 0.084. Its own record has more doubts.", "ωB97M-V": 145.9, "PBE0-D3(BJ)": 156.6, "r²SCAN-D4": 181.5, "ωB97M(2)": 150.4, "CCSD(T)": 146.4}, {"member": "CoHCl (X = Cl)", "note": "CCSD(T) is unsure for the saddle, whose T1 diagnostic is 0.053.", "ωB97M-V": 182.5, "PBE0-D3(BJ)": 198.4, "r²SCAN-D4": 217.9, "ωB97M(2)": 187.3, "CCSD(T)": 183.3}, {"member": "CoHBr (X = Br)", "note": "The DFT code warned of the saddle in CCSD(T) (reference not lowest), so that method's value is less sure.", "ωB97M-V": 193.1, "PBE0-D3(BJ)": 210.4, "r²SCAN-D4": 228.5, "ωB97M(2)": 201.9, "CCSD(T)": 195.4}, {"member": "CoHI (X = I)", "note": "CoHI has a degenerate ground state, whose spin–orbit lowering (about 11 kJ/mol to first order) is treated only roughly, and may be missed in part or wholly. Every method shares that error. Co has a degenerate ground state, whose spin–orbit lowering (about 10 kJ/mol to first order) is treated only roughly, and may be missed in part or wholly. Every method shares that error. Its own record has more doubts.", "ωB97M-V": 195.1, "PBE0-D3(BJ)": 214.1, "r²SCAN-D4": 231.7, "ωB97M(2)": 205.5, "CCSD(T)": 197.3}], "agreement": {"margin": 4.0, "all methods": {"on_each_member's_sign": {"agree": 4, "disagree": 0}, "on_each_pair's_order": {"agree": 5, "disagree": 0, "too_close_to_tell": 1}}, "PBE0-D3(BJ) against ωB97M-V": {"on_each_member's_sign": {"agree": 4, "disagree": 0}, "on_each_pair's_order": {"agree": 5, "disagree": 0, "too_close_to_tell": 1}, "mean_difference": 15.7, "mean_absolute_difference_as_percent_of_the_mean_size": 8.8, "mean_absolute_difference_in_changes_between_members_as_percent_of_their_mean_size": 16.6}, "r²SCAN-D4 against ωB97M-V": {"on_each_member's_sign": {"agree": 4, "disagree": 0}, "on_each_pair's_order": {"agree": 5, "disagree": 0, "too_close_to_tell": 1}, "mean_difference": 35.8, "mean_absolute_difference_as_percent_of_the_mean_size": 20.0, "mean_absolute_difference_in_changes_between_members_as_percent_of_their_mean_size": 2.4}, "ωB97M(2) against ωB97M-V": {"on_each_member's_sign": {"agree": 4, "disagree": 0}, "on_each_pair's_order": {"agree": 5, "disagree": 0, "too_close_to_tell": 1}, "mean_difference": 7.13, "mean_absolute_difference_as_percent_of_the_mean_size": 4.0, "mean_absolute_difference_in_changes_between_members_as_percent_of_their_mean_size": 13.7}, "CCSD(T) against ωB97M-V": {"on_each_member's_sign": {"agree": 4, "disagree": 0}, "on_each_pair's_order": {"agree": 5, "disagree": 0, "too_close_to_tell": 1}, "mean_difference": 1.45, "mean_absolute_difference_as_percent_of_the_mean_size": 0.8, "mean_absolute_difference_in_changes_between_members_as_percent_of_their_mean_size": 4.3}}}, {"quantity": "the saddle point's enthalpy over the separate reactants at 298 K, in kJ/mol", "methods_and_checks": ["Single points, in Gaussian bases, on PBE0-D3(BJ) structures, with shared vibrational and spin–orbit terms. CCSD(T) is in a triple-zeta basis, with MP2's correction to quadruple zeta. A member may never have been made. The check that follows covers only the members that are marked as within it. A check on 9 measured activation energies (of β-hydride elimination from alkyls of B, Al and Ga, and of the decay of SiH4, Si2H6 and GeH4) missed its marks, as only 5 gave a saddle in PBE0. With ωB97M-V added for such saddles, 9 of the same cases give one, and ωB97M-V is off by a mean of 10 kJ/mol (6.3%), and most on Si2H6, whose saddle lies under its products. Its changes between like molecules are 83% off, and too few are clear for a verdict."], "members": [{"member": "CoHF (X = F)", "note": "CCSD(T) is unsure for the saddle, whose T1 diagnostic is 0.084. The DFT code warned of the saddle in CCSD(T) (reference not lowest), so that method's value is less sure.", "ωB97M-V": 235.4, "PBE0-D3(BJ)": 214.5, "r²SCAN-D4": 192.9, "ωB97M(2)": 223.2, "CCSD(T)": 234.7}, {"member": "CoHCl (X = Cl)", "note": "CCSD(T) is unsure for the saddle, whose T1 diagnostic is 0.053.", "ωB97M-V": 223.7, "PBE0-D3(BJ)": 202.2, "r²SCAN-D4": 193.4, "ωB97M(2)": 221.6, "CCSD(T)": 226.4}, {"member": "CoHBr (X = Br)", "note": "The DFT code warned of the saddle in CCSD(T) (reference not lowest), so that method's value is less sure.", "ωB97M-V": 231.4, "PBE0-D3(BJ)": 200.6, "r²SCAN-D4": 188.7, "ωB97M(2)": 232.2, "CCSD(T)": 229.5}, {"member": "CoHI (X = I)", "note": "PBE0-D3(BJ) gave no saddle here that could be followed down to both sides, so for this barrier the structures and vibrations of the saddle and the reactants are ωB97M-V's. CoHI has a degenerate ground state, whose spin–orbit lowering (about 11 kJ/mol to first order) is treated only roughly, and may be missed in part or wholly. Every method shares that error. CCSD(T) is unsure for the saddle, whose T1 diagnostic is 0.051. Its own record has more doubts.", "ωB97M-V": 216.4, "PBE0-D3(BJ)": 193.7, "r²SCAN-D4": 188.1, "ωB97M(2)": 205.2, "CCSD(T)": 221.0}], "agreement": {"margin": 4.0, "all methods": {"on_each_member's_sign": {"agree": 4, "disagree": 0}, "on_each_pair's_order": {"agree": 2, "disagree": 2, "too_close_to_tell": 2}}, "PBE0-D3(BJ) against ωB97M-V": {"on_each_member's_sign": {"agree": 4, "disagree": 0}, "on_each_pair's_order": {"agree": 4, "disagree": 0, "too_close_to_tell": 2}, "mean_difference": -24.0, "mean_absolute_difference_as_percent_of_the_mean_size": 10.6, "mean_absolute_difference_in_changes_between_members_as_percent_of_their_mean_size": 47.8}, "r²SCAN-D4 against ωB97M-V": {"on_each_member's_sign": {"agree": 4, "disagree": 0}, "on_each_pair's_order": {"agree": 2, "disagree": 1, "too_close_to_tell": 3}, "mean_difference": -36.0, "mean_absolute_difference_as_percent_of_the_mean_size": 15.9, "mean_absolute_difference_in_changes_between_members_as_percent_of_their_mean_size": 85.6}, "ωB97M(2) against ωB97M-V": {"on_each_member's_sign": {"agree": 4, "disagree": 0}, "on_each_pair's_order": {"agree": 4, "disagree": 0, "too_close_to_tell": 2}, "mean_difference": -6.18, "mean_absolute_difference_as_percent_of_the_mean_size": 2.9, "mean_absolute_difference_in_changes_between_members_as_percent_of_their_mean_size": 74.3}, "CCSD(T) against ωB97M-V": {"on_each_member's_sign": {"agree": 4, "disagree": 0}, "on_each_pair's_order": {"agree": 4, "disagree": 0, "too_close_to_tell": 2}, "mean_difference": 1.17, "mean_absolute_difference_as_percent_of_the_mean_size": 1.1, "mean_absolute_difference_in_changes_between_members_as_percent_of_their_mean_size": 35.4}}}]}